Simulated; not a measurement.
{"formula": "YbBi2S4", "space_group": "Pnma", "property": "orbital make-up of the electronic states", "method": {"name": "r²SCAN, with Löwdin's projections of the states", "program": "our DFT code", "known_error": "In our tests on 61 crystals, our DFT code and VASP agreed within 0.05 eV on a centre and 1 point on a share nine times in ten, but another choice of orbitals often changes a share by 10 to 60% of itself, and typically moves a centre by 0.1 eV, or by 0.3 for an early metal's d and 0.7 for a metal's p."}, "notes": ["Our DFT code projects the states on free atoms' orbitals, made orthogonal by Löwdin's method, and our own script averages over energy, so counts and shares are approximate.", "A shell's centre is the mean energy of the middle 80% of its filled states, over all its element's atoms, and its marks are the means around their 10% and 90% points. Its count includes its share of the bonds, so a formally empty shell has one too.", "Energies are from the valence-band top, and states are counted down to −12 eV, or −17 for Yb 5d, Bi 6s, Bi 6p and S 3p. A shell may have gaps between its marks, so its centre is a mean and needn't be a level. Weight in a distant band can pull a mark far out, and the centre too.", "The shares of the highest filled and the lowest empty state are means over any states that are degenerate with them. Those within 0.3 eV can differ, since a flatter band nearby can outweigh that state.", "The rest of the states lies in shells that aren't named, such as most elements' outer s, or in no orbital, as between the atoms. Most metals' empty p shells aren't projected on, so their neighbours' counts and shares take in part of that weight.", "The d shell of Yb is wide enough to take in part of the neighbours' states, so its weight in the filled states can be too high.", "These states are calculated without spin–orbit coupling, which would split Bi 6p and Yb 4f, and could mix or swap the make-up of the band edges.", "The remaining notes are on the crystal's structure and ground state.", "r²SCAN binds trivalent Yb too weakly, by about 0.6 eV for each Yb atom beyond its usual error, and divalent YbCl₂ by 0.4, in our tests against measurement.", "r²SCAN puts ytterbium's filled 4f states too high, so the real gap may be much wider than r²SCAN's.", "With spin–orbit coupling a gap in r²SCAN is usually too narrow, so it needn't be nearer the real one than the gap without."], "values": {"filled_shells": {"Yb 5d": {"electrons_per_atom": 1.6, "centre_eV": null, "lower_mark_eV": null, "upper_mark_eV": -2.6}, "Yb 4f": {"electrons_per_atom": 13.8, "centre_eV": -0.1, "lower_mark_eV": -0.2, "upper_mark_eV": 0.0}, "Bi 6s": {"electrons_per_atom": 1.9, "centre_eV": -11.43, "lower_mark_eV": -15.1, "upper_mark_eV": -4.5}, "Bi 6p": {"electrons_per_atom": 2.2, "centre_eV": null, "lower_mark_eV": null, "upper_mark_eV": -2.9}, "S 3p": {"electrons_per_atom": 4.7, "centre_eV": -3.84, "lower_mark_eV": -6.1, "upper_mark_eV": -2.4}}, "shares_within_0.3_eV_of_the_valence_band_top_percent": {"Yb 4f": 98, "Bi 6p": 1, "S 3p": 1}, "shares_within_0.3_eV_of_the_conduction_band_bottom_percent": {"Bi 6p": 49, "S 3p": 22, "Yb 4f": 11, "Yb 5d": 5, "Bi 6s": 1, "the rest": 12}, "shares_of_the_highest_filled_state_percent": {"Yb 4f": 97, "S 3p": 2}, "shares_of_the_lowest_empty_state_percent": {"Bi 6p": 51, "S 3p": 18, "Yb 4f": 10, "Yb 5d": 5, "Bi 6s": 2, "the rest": 15}}, "structure": {"cell": {"a": 11.772, "b": 3.96, "c": 14.359}, "sites": [["Yb", "4c", 0.2355, 0.25, 0.1477], ["Bi", "4c", 0.3866, 0.25, 0.4057], ["Bi", "4c", 0.437, 0.25, 0.8914], ["S", "4c", 0.1826, 0.25, 0.5166], ["S", "4c", 0.2504, 0.25, 0.7919], ["S", "4c", 0.4411, 0.25, 0.5922], ["S", "4c", 0.4694, 0.25, 0.2068]], "relaxed_in": "r²SCAN", "starting_structure": "a calculated one from the Materials Project"}, "ground_state": {"method": "r²SCAN", "program": "our DFT code", "energy_above_hull_meV_per_atom": 58, "magnetic_order": "none"}, "notes_on_the_results": {"notes": ["Part of Yb 5d lies far down, among the s bands, which pull its lower mark down to −14.7 eV, and can pull its centre too, which comes out at −7.36 eV, so neither is given as a value.", "Part of Bi 6p lies far down, among the s bands, which pull its lower mark down to −12.9 eV, and can pull its centre too, which comes out at −5.66 eV, so neither is given as a value.", "The remaining notes are on the crystal's structure and ground state.", "Spin–orbit coupling takes the ground state's density of states at the Fermi level from 0.00 to 2.72 per eV per atom."]}, "run_times": {"this_property": ["Our DFT code, r²SCAN single point with density of states (28 atoms, 72 k-points, 280-point k-mesh for the density of states): 1.8 min on 16 vCPUs (AMD EPYC)."]}}